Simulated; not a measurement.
{"formula": "Pd3Cu2Au4", "space_group": "C2/m", "property": "orbital make-up of the electronic states", "method": {"name": "r²SCAN, with Löwdin's projections of the states", "program": "our DFT code", "known_error": "In our tests on 61 crystals, our DFT code and VASP agreed within 0.05 eV on a centre and 1 point on a share nine times in ten, but another choice of orbitals often changes a share by 10 to 60% of itself, and typically moves a centre by 0.1 eV, or by 0.3 for an early metal's d and 0.7 for a metal's p."}, "notes": ["Our DFT code projects the states on free atoms' orbitals, made orthogonal by Löwdin's method, and our own script averages over energy, so counts and shares are approximate.", "A shell's centre is the mean energy of the middle 80% of its filled states, over all its element's atoms, and its marks are the means around their 10% and 90% points. Its count includes its share of the bonds, so a formally empty shell has one too.", "Energies are from the Fermi level, and states are counted down to −12 eV. A shell may have gaps between its marks, so its centre is a mean and needn't be a level. Weight in a distant band can pull a mark far out, and the centre too.", "Densities of states are of both spins, and are converged to about 5%, except beside narrow peaks and in dips. Those at the Fermi level are averaged over about 0.1 eV, so beside a steep edge they take in its tail.", "These states are calculated without spin–orbit coupling, which would split Au 5d."], "caution": "Some of these results are doubtful; see the notes after them.", "values": {"filled_shells": {"Pd 4d": {"electrons_per_atom": 9.5, "centre_eV": -2.35, "lower_mark_eV": -5.1, "upper_mark_eV": -0.8}, "Cu 3d": {"electrons_per_atom": 9.8, "centre_eV": -2.16, "lower_mark_eV": -3.7, "upper_mark_eV": -1.2}, "Au 5d": {"electrons_per_atom": 9.7, "centre_eV": -4.35, "lower_mark_eV": -6.0, "upper_mark_eV": -1.7}}, "states_at_the_fermi_level_per_eV_per_atom": 0.32, "mean_states_per_eV_per_atom_in_ranges_from_the_fermi_level": {"−1.5 to 0 eV": 1.28, "−0.3 to 0 eV": 0.32, "0 to 0.3 eV": 0.31, "0 to 1.5 eV": 0.28}, "shares_at_the_fermi_level_percent": {"Pd 4d": 38, "Au 5d": 12, "Cu 3d": 6, "the rest": 43}, "states_at_the_fermi_level_per_eV_per_atom_of_its_element": {"Pd 4d": 0.36, "Cu 3d": 0.092, "Au 5d": 0.089}}, "structure": {"cell": {"a": 8.733, "b": 3.968, "c": 8.359, "beta": 107.07}, "sites": [["Pd", "2a", 0, 0, 0], ["Pd", "4i", 0.3321, 0, 0.4447], ["Cu", "4i", 0.3305, 0, 0.774], ["Au", "4i", 0.0036, 0, 0.3314], ["Au", "4i", 0.3334, 0, 0.1112]], "relaxed_in": "r²SCAN", "starting_structure": "a calculated one from the Alexandria database"}, "ground_state": {"method": "r²SCAN", "program": "our DFT code", "energy_above_hull_meV_per_atom": 25, "magnetic_order": "none"}, "notes_on_the_results": {"notes": ["Within 1.5 eV of the Fermi level the density of states, per eV and atom and averaged over about 0.1 eV, is highest (2.37) at −0.95 eV. Within 1.5 eV of the Fermi level it is lowest (0.26) at +1.30 eV.", "The rest of the states lies in shells that aren't named, such as most elements' outer s, or in no orbital, as between the atoms. At the Fermi level it is so large that the named shells are a poor description. Most metals' empty p shells aren't projected on, so their neighbours' counts and shares take in part of that weight."]}, "run_times": {"this_property": ["Our DFT code, r²SCAN single point with density of states (9 atoms, 500 k-points, 2,916-point k-mesh for the density of states): 29 s on 16 vCPUs (AMD EPYC)."]}}